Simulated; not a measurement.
{"series": "The residual resistivity of W (bcc) with Cu on sites of W", "what_changes": "their number", "about": "These values are gathered from the members' own records, and the series may have further members that aren't given here. A pair of members is compared in the methods that have both. The methods disagree on it if two put it in opposite orders, each by more than any stated margin, and it's otherwise too close to tell if one is within that margin. Signs are counted likewise. A percentage is null where the mean size is within the margin. Agreement between methods doesn't show that they're right.", "quantities": [{"quantity": "the residual resistivity, in µΩ·cm", "methods_and_checks": ["The Kubo–Greenwood formula on plane-wave DFT in VASP, with our own extrapolation from an added scattering rate η to none, in three random supercells of about 200 sites, with their atoms at rest after relaxations by a learned potential and then PBEsol. The cells' scatter leaves a value unsure by several per cent or more, in all the methods alike, so close members' order is unsure. We didn't calculate whether a crystal would hold so much disorder. We compared about 680 of our results with about 3 defects for each 100 sites, in PBEsol, with the dilute limit by another method and program, which they needn't match exactly. In hosts with ample carriers, about 530 defects with no spin gave a median of 0.99 times that limit, with four fifths between 0.78 and 1.22 times, and all between 0.3 and 2.5. Another 70 weak scatterers, whose limit is under 5 µΩ·cm, gave 0.8 to 2.3 times, and 34 that were run with spin 0.2 to 1.9. In semimetals and other hosts with few carriers, 46 gave 0.1 to 3.3 times. That leaves out the cases that we call unresolved and ten whose guests lay in another place, and no larger amount was compared. The functionals share these errors, so their spread is no bound on them. This method narrowly passed its lab check on crystals. r²SCAN (or PBEsol, for three with moments) was off by a factor of 1.32 on average, where our limit for passing is 1.35, against the measured residual resistivities of 21 crystals with 2 to 26% of vacancies or solutes. It gave 0.6 to 1.3 times the measured value, but 3.5 times for one nitride whose perfect crystal is unstable. It put in the right order all ten pairs that differ only in amount, and whose measured values differ by over 20%. None had interstitials or exchanged atoms, and none was of NiAl, TiN, Ru, Mo, Rh or Ir."], "members": [{"member": "3.0 for each 100 of all its sites", "note": "Spin–orbit coupling, which these values lack, raised the resistivity of a lone defect of their sort by 17% in our other runs.", "r²SCAN": 23.5, "PBEsol": 22.9, "LDA": 22.1}, {"member": "6.0 for each 100 of all its sites", "note": "Spin–orbit coupling, which these values lack, raised the resistivity of a lone defect of their sort by 17% in our other runs.", "r²SCAN": 41.4, "PBEsol": 39.3, "LDA": 38.1}, {"member": "12.0 for each 100 of all its sites", "note": "Spin–orbit coupling, which these values lack, raised the resistivity of a lone defect of their sort by 17% in our other runs.", "r²SCAN": 69.7, "PBEsol": 67.6, "LDA": 66.2}], "agreement": {"margin": 2.0, "all methods": {"on_each_member's_sign": {"agree": 3, "disagree": 0}, "on_each_pair's_order": {"agree": 3, "disagree": 0}}, "PBEsol against r²SCAN": {"on_each_member's_sign": {"agree": 3, "disagree": 0}, "on_each_pair's_order": {"agree": 3, "disagree": 0}, "mean_difference": -1.6, "mean_absolute_difference_as_percent_of_the_mean_size": 3.6, "mean_absolute_difference_in_changes_between_members_as_percent_of_their_mean_size": 3.2}, "LDA against r²SCAN": {"on_each_member's_sign": {"agree": 3, "disagree": 0}, "on_each_pair's_order": {"agree": 3, "disagree": 0}, "mean_difference": -2.73, "mean_absolute_difference_as_percent_of_the_mean_size": 6.1, "mean_absolute_difference_in_changes_between_members_as_percent_of_their_mean_size": 4.5}}}]}